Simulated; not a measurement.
{"formula": "Bi2MgO6", "space_group": "P4_2/mnm", "property": "point defect", "of": {"defect": "W on Bi's site"}, "method": {"name": "HSE06 supercell at one k-point, with the atoms held where r²SCAN left them after a search in PBEsol, and corrected for its size", "program": "VASP 6.6.1, with our DFT code for the band gap and the permittivities, and pydefect 0.10.1 for the correction", "known_error": "Twenty donors' levels were 0.13 eV from measured ones on average, but the eight deeper than 0.1 eV were 0.3 off and the worst 1.2."}, "notes": ["Charges from +1 to −1 were calculated, in a supercell of 72 atoms whose images lie 9.7 Å apart. There, at one mean-value k-point, away from Γ, VASP relaxed eight defect structures with PBEsol, and then, with r²SCAN, the best at each charge that the defect held. A relaxation stops, often at its first step in the second functional, once it is predicted to gain under 4 meV more in the first or 8 meV in the second, and that gain is counted. One that runs out of steps may have up to 50 meV left. The size correction (after Kumagai and Oba) uses a static permittivity of 12.0 to 16.0 by axis, from our DFT code's perturbation theory with r²SCAN. That functional gives this crystal a direct gap of only 0.10 eV, so the permittivity is a rough one, from a coarse k-mesh that avoids the points of high symmetry.", "Only the nearest neighbours are listed, so longer bonds may be left out.", "The remaining notes are on the crystal's structure and ground state.", "The ground state's two gaps alone don't show whether spin–orbit coupling has inverted the bands."], "caution": "Some of these results are doubtful; see the notes after them.", "structure": {"cell": {"a": 4.843, "c": 9.762}, "sites": [["Bi", "4e", 0, 0, 0.333], ["Mg", "2a", 0, 0, 0], ["O", "4f", 0.3035, 0.3035, 0], ["O", "8j", 0.3075, 0.3075, 0.3344]], "relaxed_in": "r²SCAN", "starting_structure": "a calculated one from the Materials Project"}, "values": {"host_band_gap_eV": 1.04, "stable_charges": [1, 0], "further_charges_may_be_stable": true, "transition_levels": [{"charges": "+1/0", "above_valence_band_eV": null, "below_conduction_band_eV": null}]}, "ground_state": {"method": "r²SCAN", "program": "our DFT code", "energy_above_hull_meV_per_atom": 14, "magnetic_order": "none"}, "notes_on_the_results": {"notes": ["VASP then ran HSE06 on two of the defect's structures and on the perfect cell, with the atoms held. Those are the states that were stable in r²SCAN or might become so, and the hybrid hasn't tested any other charge. The valence-band top is the perfect cell's highest level, moved by r²SCAN's step from its k-point to the true top, and the gap of 1.0 eV is HSE06's by our DFT code. These values leave out spin–orbit coupling, which widens the ground state's gap by 0.04 eV.", "As the Fermi level rises through the gap, the defect's charge goes from +1 to 0. (+1/0) isn't settled: at a charge of 0, not every starting structure settled in the search for a distortion that traps its electron. It isn't known whether the defect can turn negative.", "Counting from the valence-band top, the study from r²SCAN's energies, in the same gap, has (+1/0) not settled.", "At a charge of +1, it has 6 O at 1.88 to 1.96 Å, where Bi had 6 O at 2.11 Å.", "In HSE06 some of the charge is in a band at a charge of 0, so that state is left out.", "Where W has a partly filled d or f shell, its levels are less sure, since its structures and spins are r²SCAN's, and a hybrid too can misplace such a shell. At a charge of −1 the extra electrons spread widely from each of the search's usual starting structures that settled in PBEsol, whose conduction band lies too low. So four distorted starting structures were relaxed again at a k-point where that band lies 0.83 eV higher. None gave a settled structure with those electrons localised in the gap. A DX centre isn't ruled out.", "These further numbers aren't settled. A state at a charge of 0 isn't counted, since some of the charge is in a band. If it is counted, then by HSE06's own states, at +1 and 0, (+1/0) lies 0.67 eV inside the conduction band. The energy of so spread an electron depends on the cell. At its one k-point, the perfect crystal's lowest empty level lies 0.84 eV above the conduction-band bottom, and the electron gains up to 0.14 eV by exchange with itself.", "In r²SCAN the crystal's bands meet or nearly do, so its step to the valence-band top is rough.", "The remaining notes are on the crystal's structure and ground state.", "In r²SCAN, a gap as narrow as this crystal's is often half the real one, or less."]}, "run_times": {"this_property": ["Our DFT code, HSE06 single point (18 atoms, 64 k-points): 32 s on 16 vCPUs (AMD EPYC).", "Our DFT code, r²SCAN single point with band energies (18 atoms, 72 k-points, bands at 4 k-points): 19 s on 4 vCPUs (Intel Xeon).", "Our DFT code, r²SCAN DFPT permittivity and Born charges with their ground state (18 atoms, 75 k-points): 2.5 min on 16 vCPUs (AMD EPYC).", "Our DFT code, r²SCAN DFPT Γ-point phonons with their ground state (18 atoms, 75 k-points): 15 min on 16 vCPUs (AMD EPYC).", "pydefect, finite-size charge corrections, 9 runs: 2 to 3 s each on 4 vCPUs, summing to 26 s.", "Its runs, timed or not, include those on the perfect crystal, and the semilocal search for the defect's structures."]}}